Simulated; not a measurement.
{"formula": "C2H3CuN4S", "space_group": "P2_1/c", "property": "refractive index and optical absorption", "method": {"name": "r²SCAN+rVV10 by independent particles, moved to HSE06's gap, without excitons, local fields, phonons or spin–orbit coupling", "program": "dft", "known_error": "In our tests on 54 crystals with direct gaps over 1.2 eV, it missed the refractive index measured below the gap by 3% on average, while Abbe numbers were about a quarter too high, and absorption near the edge was often only half the measured."}, "notes": ["Local fields would lower the index and the absorption most for light polarised perpendicular to its layers. In our tests on four layered semiconductors, that index less the one within the layers was 0.2 to 0.6 too high, so a large birefringence may be half the real one, and a small one many times too small or of the wrong sign.", "The onsets share the error of HSE06's gap. In our tests on 80 compounds of Cu or Ag, HSE06 missed the measured gap by 0.35 eV on average, and was usually too narrow.", "Coordinates of k are in the reciprocal axes of the conventional cell.", "The remaining notes are on the crystal's structure and ground state.", "r²SCAN+rVV10 puts Cu's and Ag's filled d levels too high, so such a compound's gap is typically 0.6 to 1.1 eV too narrow, and can close."], "structure": {"cell": {"a": 8.516, "b": 4.867, "c": 11.864, "beta": 113.51}, "sites": [["Cu", "4e", 0.0162, 0.0057, 0.3436], ["C", "4e", 0.2009, 0.498, 0.6498], ["C", "4e", 0.4381, 0.2397, 0.6164], ["N", "4e", 0.1067, 0.7169, 0.5932], ["N", "4e", 0.1546, 0.7161, 0.0005], ["N", "4e", 0.274, 0.6232, 0.4986], ["N", "4e", 0.3054, 0.0551, 0.091], ["H", "4e", 0.42, 0.1361, 0.5309], ["H", "4e", 0.4251, 0.0945, 0.6817], ["H", "4e", 0.4364, 0.662, 0.3468], ["S", "4e", 0.1938, 0.1953, 0.2693]], "relaxed_in": "r²SCAN+rVV10", "starting_structure": "a measured one from the Crystallography Open Database"}, "values": {"refractive_index_at_long_wavelengths": 1.99, "electronic_permittivity": 3.95, "refractive_index_at_589_nm": 2.06, "refractive_index_at_589_nm_by_polarisation": {"at 50° from a": 1.93, "along b": 2.05, "at 26° from c": 2.18}, "birefringence_at_long_wavelengths": 0.234, "birefringence_at_589_nm": 0.256, "abbe_number": 18, "onset_of_direct_absorption_at_1_per_μm_eV": 3.56, "onset_above_band_gap_eV": 0.04, "onset_of_direct_absorption_at_10_per_μm_eV": 3.71, "direct_absorption_at_589_nm_per_μm": 0, "efficiency_of_an_ideal_solar_cell_0.5_μm_thick_by_direct_absorption_percent": 1.0}, "ground_state": {"method": "r²SCAN+rVV10", "program": "dft", "energy_above_hull_meV_per_atom": 286, "magnetic_order": "none"}, "notes_on_the_results": {"notes": ["Every transition is moved up by 1.29 eV, which makes the least direct gap 3.56 eV, as in HSE06. The band gap in HSE06 is 3.52 eV, and without phonons nothing is absorbed between the two.", "The transition across r²SCAN+rVV10's least direct gap, at a point near k = (0.07, 0.44, 0.2), is weak: its Kane energy 2|p|²/m is 0.08 eV, as a mean over polarisations. Several states lie at each end, and the Kane energy is summed over those at one end. The first transition at that point whose mean Kane energy is 1 eV or more lies 2.78 eV higher.", "Up to 11 eV, the mean ε₂, smoothed by 0.1 eV, has peaks of 3.9 at 4.8 eV, 2.7 at 6.5 eV, 4.5 at 7.6 eV and 4.3 at 8.4 eV.", "The remaining notes are on the crystal's structure and ground state.", "Its volume ends 6% smaller than in the measured structure from which it began. The calculation leaves out thermal and zero-point expansion."]}, "run_times": {"this_property": ["HSE06 single point with band energies (44 atoms, 30 k-points, bands at 8 k-points): 73 s on 16 vCPUs (AMD EPYC).", "r²SCAN+rVV10 single point with independent-particle optics, 2 runs (44 atoms, 36 k-points): 30 s (1 k-point for the optics, 58 empty bands) and 4.2 min (108 empty bands, k·p interpolation between the k-points) on 16 vCPUs (AMD EPYC).", "Together these used 94 vCPU-minutes."]}}